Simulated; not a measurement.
{"formula": "MgMnP2O7", "space_group": "P2_1/c", "property": "band gap", "method": {"name": "HSE06, without phonons or spin–orbit coupling", "program": "dft"}, "notes": ["Excitations within a partly filled d shell can absorb light far below this gap.", "Coordinates of k are in the reciprocal axes of the conventional cell.", "The remaining notes are on the crystal's structure and ground state.", "r²SCAN+U can choose the wrong magnetic order, or give one to a crystal that really has none."], "values": {"band_gap_eV": 5.57, "gap_type": "indirect", "valence_top_at": "zone-boundary point k = (0.5, 0, 0)", "conduction_bottom_at": "Γ", "least_direct_gap_eV": 5.68, "least_direct_gap_at": "Γ", "sizes_of_the_largest_moments_within_atomic_spheres_μB": {"Mn": 4.25}}, "structure": {"cell": {"a": 7.043, "b": 8.491, "c": 9.107, "beta": 112.9}, "sites": [["Mg", "4e", 0.1967, 0.0607, 0.3173], ["Mn", "4e", 0.2638, 0.0685, 0.8952], ["P", "4e", 0.0301, 0.72, 0.9663], ["P", "4e", 0.4352, 0.7355, 0.2533], ["O", "4e", 0.0114, 0.0889, 0.656], ["O", "4e", 0.0404, 0.6183, 0.3961], ["O", "4e", 0.1226, 0.2231, 0.4523], ["O", "4e", 0.25, 0.6719, 0.0953], ["O", "4e", 0.3811, 0.2377, 0.296], ["O", "4e", 0.3765, 0.6064, 0.7956], ["O", "4e", 0.4651, 0.6096, 0.3801]], "relaxed_in": "r²SCAN+U (U = 1.7 eV on Mn)", "starting_structure": "a calculated one from the Materials Project"}, "ground_state": {"method": "r²SCAN+U", "program": "dft", "energy_above_hull_meV_per_atom": 5, "band_gap_eV": 4.51, "magnetic_order": "antiferromagnetic"}, "notes_on_the_results": {"notes": ["The remaining notes are on the crystal's structure and ground state.", "The crystal lies 5 meV per atom above another structure of this formula, one from the Materials Project in space group C2."], "on_the_method": {"known_error": "We have no test on such salts of divalent manganese, and in our tests on ten ionic halides without moments, to which it gave 4 to 6 eV, HSE06 was 1.1 to 2.6 eV narrower than the measured band gap."}}, "run_times": {"this_property": ["HSE06 single point with band energies (44 atoms, 12 k-points, bands at 6 k-points, spin-polarised): 2.2 min on 16 vCPUs (Intel Xeon)."]}}